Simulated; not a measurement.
{"formula": "BeH2", "space_group": "Ibam", "property": "the elastic constants, and the bulk, shear and Young's moduli", "method": {"name": "small strains, starting from the crystal as relaxed in rev-vdW-DF2", "program": "VASP 6.6.1", "run_in": "rev-vdW-DF2", "as_run": ["VASP strained the relaxed crystal, in rev-vdW-DF2."], "by_quantity": ["bulk modulus: rev-vdW-DF2, Hill's mean"], "in_general": "The cell is strained slightly along each independent direction, its atoms are relaxed, and the elastic constants are read from the stresses, in the ground state's own method and magnetic order. The moduli are Hill's means for a dense polycrystal at 0 K. They say how a perfect crystal gives at first, and nothing of when it yields or breaks. Our DFT code, VASP or ABINIT gives the forces and stresses, and our own scripts fit the constants to them. Outside our DFT code they also relax the atoms, and they correct VASP's stress for its cutoff."}, "notes": ["VASP strained the relaxed crystal, in rev-vdW-DF2."], "structure": {"cell": {"a": 4.083, "b": 8.955, "c": 7.627}, "sites": [["Be", "4a", 0, 0, 0.25], ["Be", "8j", 0.1229, 0.1682, 0], ["H", "8j", 0.2258, 0.8124, 0], ["H", "16k", 0.2293, 0.0885, 0.1524]], "relaxed_in": "rev-vdW-DF2", "starting_structure": "a measured one from the Crystallography Open Database"}, "values": {"bulk_modulus_in_GPa": 26, "shear_modulus_in_GPa": 26, "Young's_modulus_in_GPa": 59}, "notes_on_the_results": {"notes": ["Elastic constants in GPa (atoms relaxed under strains of about 1%, x along a and y in the plane of a and b): C₁₁ = 48.9, C₁₂ = 1.2, C₁₃ = 2.0, C₂₂ = 70.5, C₂₃ = 12.4, C₃₃ = 91.1, C₄₄ = 33.3, C₅₅ = 15.6, C₆₆ = 23.9.", "A polycrystal, by Hill's mean: bulk modulus 25.6 GPa, shear modulus 26.2 GPa, Young's modulus 58.7 GPa, Poisson's ratio 0.12."]}, "run_times": {"this_calculation": ["The learned potential PET-OMat, finite-difference Hessian to precondition DFT's relaxation, 7 runs (18 atoms): 7 to 15 s each on 4 vCPUs, summing to 95 s.", "VASP, rev-vdW-DF2 relaxation in a fixed cell for the elastic constants, 7 runs (18 atoms, 144 k-points): from 39 s (2 steps) to 1.7 min (3 steps) on 32 vCPUs, summing to 7.3 min.", "Together these used 4.0 vCPU-hours."]}}